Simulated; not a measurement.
{"formula": "Na2Se3", "space_group": "Pnma", "property": "point defect", "of": {"defect": "F on Se's site", "site": ["Se", "4c", 0.2455, 0.25, 0.843]}, "method": {"name": "DD-RSH-CAM supercell at one k-point, with the atoms held where r²SCAN left them after a search in PBEsol, and corrected for its size", "program": "VASP 6.6.1, with our DFT code for the band gap and the permittivities, and pydefect 0.10.1 for the correction", "known_error": "Seventeen donors' levels were 0.19 eV from measured ones on average, but the six deeper than 0.1 eV were 0.4 off and the worst 1.7."}, "notes": ["Charges from +1 to −1 were calculated, in a supercell of 80 atoms whose images lie 11.9 Å apart. There, at one mean-value k-point, away from Γ, VASP relaxed twelve defect structures with PBEsol, and then, with r²SCAN, the best at each charge that the defect held. A relaxation stops, often at its first step in the second functional, once it is predicted to gain under 4 meV more in the first or 8 meV in the second, and that gain is counted. One that runs out of steps may have up to 50 meV left. The size correction (after Kumagai and Oba) uses a static permittivity of 6.0 to 18.8 by axis. Of two sites it is on the one that is lowest at a charge of +1, by 0.08 eV in PBEsol. Its other charges were started only there, and on another site its levels may differ.", "Only the nearest neighbours are listed, so longer bonds may be left out."], "caution": "Some of these results are doubtful; see the notes after them.", "structure": {"cell": {"a": 14.012, "b": 8.409, "c": 4.204}, "sites": [["Na", "8d", 0.1216, 0.0265, 0.2003], ["Se", "4c", 0.0204, 0.25, 0.647], ["Se", "4c", 0.2455, 0.25, 0.843], ["Se", "4c", 0.3813, 0.25, 0.197]], "relaxed_in": "r²SCAN", "starting_structure": "a guess, made by putting other elements into another crystal's structure, and relaxing or resizing it with learned potentials"}, "values": {"host_band_gap_eV": 1.8, "stable_charges": [1, -1], "transition_levels": [{"charges": "+1/-1", "above_valence_band_eV": 0.62, "below_conduction_band_eV": 1.17}]}, "ground_state": {"method": "r²SCAN", "program": "our DFT code", "energy_above_hull_meV_per_atom": 0, "magnetic_order": "none"}, "notes_on_the_results": {"notes": ["VASP then ran DD-RSH-CAM on three of the defect's structures and on the perfect cell, with the atoms held. Those are the states that were stable in r²SCAN or might become so, and the hybrid hasn't tested any other charge. The valence-band top is the perfect cell's highest level, moved by r²SCAN's step from its k-point to the true top, and the gap of 1.8 eV is DD-RSH-CAM's by our DFT code. DD-RSH-CAM's share of exact exchange falls from 100% at short range to 15% at long range, which is the inverse of the crystal's electronic permittivity, and is half way between at 0.4 Å.", "As the Fermi level rises through the gap, the defect's charge goes from +1 to −1. (+1/−1) lies 0.62 eV above the valence-band top and 1.17 eV below the conduction-band bottom. It takes more than one electron at once (negative U), and there the charge 0 lies 0.13 eV higher.", "Counting from the valence-band top, the study from r²SCAN's energies, in HSE06's gap of 1.4 eV, has (+1/0) at 0.32 eV; (0/−1) at 0.33 eV. That puts (+1/0) 1.07 eV and (0/−1) 1.07 eV below HSE06's conduction-band bottom. That study's energy at a charge of 0 isn't plain r²SCAN's, whose self-interaction tends to spread a carrier. The trapped hole's energy is taken from its orbital, as calculated in the same structure without that carrier.", "At a charge of +1, it has 4 Na at 2.33 to 2.62 Å, where Se had 1 Se at 2.42 Å (of which 1 Se is now 2.86 Å away), and lies 0.5 Å off the site, and one Se atom has moved 0.8 Å away from the defect's site. At a charge of −1, it has 4 Na at 2.29 to 2.40 Å, where Se had 1 Se at 2.42 Å (of which 1 Se is now 3.62 Å away), and lies 0.5 Å off the site, and one Se atom has moved 1.3 Å away from the defect's site.", "At a charge of +1, DD-RSH-CAM leaves a force of 1.0 eV/Å, net of any in the perfect cell, on an atom, so that state might gain up to some tenths of an eV by relaxing. With self-interaction taken out, the study in r²SCAN traps a hole 0.33 eV from the valence-band top, at a charge of 0. Methods can differ by half an eV or more on such a carrier, even on one structure.", "It didn't settle on every site, so a lower one may have been missed.", "The remaining notes are on the crystal's structure and ground state.", "Learned potentials relaxed some other structures of this formula and put them higher, and DFT didn't calculate them, so one may still be lower.", "At its size, the gap in r²SCAN is typically 20 to 40% too narrow, by our tests, and can be under half the real one."]}, "run_times": {"this_property": ["Our DFT code, r²SCAN DFPT permittivity and Born charges with their ground state (20 atoms, 48 k-points, further k-points of its own for the field's response): 1.9 min on 16 vCPUs (Intel Xeon).", "Our DFT code, RPA@r²SCAN dielectric matrix at one q-point with its ground state (20 atoms, 2 k-points, 2,067 empty bands, 150 eV screening cutoff): 2.8 min on 16 vCPUs (Intel Xeon).", "Our DFT code, DD-RSH-CAM single point (20 atoms, 32 k-points): 3.1 min on 32 vCPUs (Intel Xeon).", "Our DFT code, DD-RSH-CAM's screened stand-in single point with band energies (20 atoms, 32 k-points, bands at 2 k-points): 3.7 min on 32 vCPUs (Intel Xeon).", "Our DFT code, r²SCAN single point (20 atoms, 30 k-points): 29 s on 4 vCPUs (Intel Xeon).", "Our DFT code, HSE06 single point with band energies (20 atoms, 32 k-points, bands at 2 k-points): 2.7 min on 32 vCPUs (Intel Xeon).", "Our DFT code, r²SCAN single point with band energies (20 atoms, 42 k-points, bands at 4 k-points): 45 s on 4 vCPUs (Intel Xeon).", "Our DFT code, r²SCAN DFPT Γ-point phonons, permittivity and Born charges with their ground state (20 atoms, 48 k-points, further k-points of its own for the field's response): 3.3 min on 16 vCPUs (Intel Xeon).", "Our DFT code, r²SCAN DFPT Γ-point phonons with their ground state (20 atoms, 180 k-points): 4.6 min on 16 vCPUs (Intel Xeon).", "pydefect, finite-size charge corrections, 29 runs: 2 to 6 s each on 4 vCPUs, summing to 1.7 min.", "Its runs, timed or not, include those on the perfect crystal, and the semilocal search for the defect's structures."]}}